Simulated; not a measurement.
{"formula": "NiIrCu2", "space_group": "P4mm", "property": "optical response and colour of a metal", "method": {"name": "r²SCAN", "program": "dft", "known_error": "In our tests on 21 metals, its reflectance near 633 nm missed the measured one by 4 percentage points in the median, but by 19 to 28 in copper, TiN and AuAl₂, and in an earlier test by 38 in VN."}, "notes": ["The spectrum is that of independent particles, without local fields or spin–orbit coupling. The free electrons' damping isn't calculated, but taken as 0.1 eV. The transitions between bands are smeared by 0.1 eV, and their lifetimes, which would smooth peaks and dips, are left out.", "A reflectance is a flat surface's at normal incidence, and the colour is that of its mirror reflection in daylight. They and ε are means over polarisations. The film is free-standing and has that mean ε, and the sunlight is AM1.5G. The sphere is far smaller than the wavelength, and a value for a range is a mean over photon energy.", "r²SCAN puts the filled d bands of Cu too high, so any transitions from them begin too low, in a true metal by some tenths of an eV. These are the figures of the magnetic order that is given, and can change much with that order. The plasma energy and colour can be far off if the moments are false.", "The lowest plasmon is taken as the first energy at which ε₁ rises through zero with an ε₂ under 2, or under 5 if that zero is sharp.", "The remaining notes are on the crystal's structure and ground state.", "The magnetic orders were compared without spin–orbit coupling, which is strong on Ir, and can change which is lowest.", "r²SCAN can give a metal moments that are too large, or that the real one lacks, and can choose the wrong order."], "caution": "The crystal's structure or ground state is in some doubt; see the notes after the results.", "structure": {"cell": {"a": 2.654, "c": 6.857}, "sites": [["Ni", "1a", 0, 0, 0], ["Ir", "1b", 0.5, 0.5, 0.2491], ["Cu", "1a", 0, 0, 0.5202], ["Cu", "1b", 0.5, 0.5, 0.7606]], "relaxed_in": "r²SCAN", "starting_structure": "a calculated one from the Alexandria database"}, "values": {"unscreened_plasma_energy_of_free_electrons_eV": 5.17, "least_unscreened_plasma_energy_over_polarisations_eV": 4.42, "polarisation_of_plasmon_and_onset": "across c", "lowest_plasmon_eV": null, "interband_onset_eV": null, "reflectance_percent": {"450 nm": 63, "550 nm": 70, "633 nm": 72, "650 nm": 72}, "permittivity_at_633_nm": {"ε1": -17, "ε2": 25}, "interband_ε2": {"0.5 eV": 86, "0.75 eV": 89, "1 eV": 68, "1.25 eV": 56, "1.5 eV": 41, "2 eV": 23, "3 eV": 12, "5 eV": 5.6}, "plasmonic_quality_−ε1/ε2_at_633_nm": 0.68, "colour_CIELAB": {"L*": 87, "a*": 0, "b*": 5, "C*": 5}, "sunlight_absorbed_by_an_opaque_piece_percent": 28, "daylight_through_a_10_nm_film_percent": 19, "width_of_hyperbolic_range_eV": 0.0, "absorption_of_a_small_sphere_in_water_um2_per_um3": {"400 to 700 nm": 14, "700 to 1350 nm": 2.7}, "mean_interband_ε2_from_800_to_2500_nm": 68}, "ground_state": {"method": "r²SCAN", "program": "dft", "energy_above_hull_meV_per_atom": 83, "magnetic_order": "ferromagnetic", "kind_of_order_is_decided_in_this_method": false}, "notes_on_the_results": {"notes": ["The free electrons' plasma energy is 5.17 eV (5.5 across c and 4.4 along c). The plasmon is given for light polarised across c, where the crystal conducts best. That polarisation's ε₁ first rises through zero at 10.35 eV, but with an ε₂ of 2.7 that is too damped to count as a plasmon. With such a loss a zero counts only if its width is under a fifth of its energy, and this one's width is more than that energy. That polarisation has no plasmon up to 24 eV.", "For light polarised across c, the ε₂ of the transitions between bands is already over 1 at 0.3 eV, the lowest energy that is looked at, so no onset is given.", "At 633 nm, depending on the polarisation, it reflects 74% across c and 68% along c, a contrast of 5 points by the unrounded values.", "The absorption of a small sphere of it in water has no strong, clear peak between 0.5 and 5 eV, but rises to 93 μm² per μm³ by 5 eV. The sphere's plasmon needs ε₁ near −3.5 and a small ε₂.", "The remaining notes are on the crystal's structure and ground state.", "The magnetic order is undecided, since the lowest states are too close to rank with confidence."]}, "run_times": {"this_property": ["r²SCAN single point with independent-particle optics (4 atoms, 4,332 k-points, 2,166-point k-mesh for the optics, 66 bands, k·p interpolation between the k-points, spin-polarised): 5.8 min on 4 vCPUs (Intel Xeon)."]}}